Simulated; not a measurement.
{"formula": "TiNb3O6", "space_group": "R-3", "property": "point defect", "of": {"defect": "Cl on O's site", "site": ["O", "18f", 0.0759, 0.237, 0.1664]}, "method": {"name": "r²SCAN supercell at one k-point, searched from several starting structures in PBEsol, relaxed in VASP, given its energies by single points in our DFT code, corrected for its size, and set against HSE06's band edges", "program": "VASP 6.6.1 for the supercells' structures, with our DFT code for their energies, our DFT code for the band edges and the permittivity, and pydefect 0.10.1 for the correction", "known_error": "Twenty donors' levels were 0.15 eV from measured ones on average, but the seven deeper than 0.1 eV were 0.4 off and the worst 1.4; formation energies were 0.5 eV off for Schottky and Frenkel pairs, nearly all in halides, and a like calculation of neutral oxygen vacancies was 0.8 eV off. All those tests but the oxygen vacancies' had VASP's energies for the supercells, and not our DFT code's. The cells weren't relaxed again in our DFT code, which would usually change the energies only slightly."}, "notes": ["Cl₂ and O₂ are taken as no richer than at 1000 K and 1 bar, and all else is at 0 K."], "caution": "Some of these results are doubtful; see the notes after them.", "values": {"host_band_gap_eV": 1.36, "stable_charges": [1, 0], "transition_levels": [{"charges": "+1/0", "above_valence_band_eV": 1.29, "below_conduction_band_eV": 0.07, "kind": "probably a shallow donor"}], "formation_energy_with_fermi_level_at_valence_band_top_eV": {"+1": 0.61, "0": 1.9}, "formation_energy_with_fermi_level_in_mid_gap_eV": 1.29, "growth_for_these_energies": {"favours_the_defect": "most", "chemical_potentials_from_elements_at_0_K_eV": {"Cl": -2.23, "O": -4.44}, "in_equilibrium_with": ["elemental Nb", "solid Ti₂O₃ from the Materials Project", "solid TiNb₃O₂Cl₇ from the Materials Project"]}, "unpaired_electrons": {"+1": 0, "0": 1}}, "structure": {"cell": {"a": 7.924, "c": 14.418}, "sites": [["Ti", "6c", 0, 0, 0.2264], ["Nb", "18f", 0.0215, 0.2172, 0.4222], ["O", "18f", 0.0273, 0.2068, 0.6731], ["O", "18f", 0.0759, 0.237, 0.1664]], "relaxed_in": "r²SCAN", "starting_structure": "a calculated one from the Materials Project"}, "ground_state": {"method": "r²SCAN", "program": "our DFT code", "energy_above_hull_meV_per_atom": 0, "magnetic_order": "none"}, "notes_on_the_results": {"notes": ["Charges from +1 to −1 were calculated, in a supercell of 80 atoms whose images lie 10.3 Å apart. There, at one mean-value k-point, away from Γ, VASP relaxed ten defect structures with PBEsol, and then, with r²SCAN, the best at each charge that the defect held. A relaxation stops, often at its first step in the second functional, once it is predicted to gain under 4 meV more in the first or 8 meV in the second, and that gain is counted. One that runs out of steps may have up to 50 meV left. The size correction (after Kumagai and Oba) uses a static permittivity of 17 to 25 by axis. Of two sites it is on the one that is lowest at a charge of +1, by 0.05 eV in PBEsol. Its other charges were started only there, and on another site its levels may differ.", "Aligned by the mean electrostatic potential, HSE06's valence-band top lies 0.27 eV below r²SCAN's, and its conduction-band bottom 0.38 eV above r²SCAN's, whose gap is 0.71 eV with the supercell's settings. Unless it is said below, a deep level stays put while those edges move, so its depth changes by that edge's shift.", "The formation energies and levels are from single points in our DFT code with r²SCAN, at the same k-point, on the structures that VASP relaxed: the perfect cell's and the defect's at charges of +1, 0 and −1. The elements' energies are our DFT code's too, as the chemical potentials are. The structures, the spins and the orbitals that decide which states count are VASP's. So are r²SCAN's own gap and band edges above.", "At a charge of 0 the electron has a wide orbital made of the band's own states, so that electron's energy is counted from the conduction-band bottom, and moves with it from r²SCAN to HSE06.", "At a charge of +1, it has 1 Ti at 2.35 Å, 2 Nb at 2.37 to 2.66 Å and 2 O at 2.72 to 2.82 Å, where O had 1 Ti at 1.87 Å, 2 Nb at 2.05 to 2.11 Å and 2 O at 2.88 Å, and lies 0.7 Å off the site. At a charge of 0, with one unpaired electron and 45% of the atoms' spin on one Nb and three Ti, it has 1 Ti at 2.36 Å, 2 Nb at 2.38 to 2.70 Å and 3 O at 2.67 to 2.85 Å, where O had 1 Ti at 1.87 Å, 2 Nb at 2.05 to 2.11 Å and 1 O at 2.88 Å, and lies 0.8 Å off the site.", "With the Fermi level at the valence-band top, the formation energy is 3.30 eV at a charge of −1. By these runs that charge is never stable, and in a larger cell the defect may not keep it.", "The level (+1/0) is probably shallow, since nearly all of its depth is the correction for the cell's size. Only the nearest neighbours are listed, so longer bonds may be left out.", "The remaining notes are on the crystal's structure and ground state.", "At its size, the gap in r²SCAN is typically 20 to 40% too narrow, by our tests, and can be under half the real one."]}, "run_times": {"this_property": ["Our DFT code, r²SCAN single point, 5 runs: from 8 s (20 atoms, 50 k-points) to 2.7 min (80 atoms, 1 k-point, spin-polarised) on 4 vCPUs, summing to 6.3 min.", "Our DFT code, HSE06 single point (20 atoms, 4×4×4 k-mesh): 51 s on 16 vCPUs (AMD EPYC).", "Our DFT code, r²SCAN single point with band energies (20 atoms, 80 k-points, bands at 4 k-points): 9 s on 4 vCPUs (AMD EPYC).", "Our DFT code, r²SCAN DFPT Γ-point phonons, permittivity and Born charges with their ground state (20 atoms, 80 k-points, 80-point k-mesh for the density and further k-points of its own for the field's response): 44 s on 16 vCPUs (AMD EPYC).", "pydefect, finite-size charge corrections, 9 runs: 2 to 3 s each on 4 vCPUs, summing to 21 s.", "Its runs, timed or not, include those on the perfect crystal, and any on an element, but not those behind its hull of competing phases."]}}